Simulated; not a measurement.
{"formula": "Pd3VTe8", "space_group": "C2/m", "property": "magnetic ground state among collinear orders", "method": {"name": "r²SCAN+rVV10", "program": "dft", "known_error": "On metals of V to Ni other than oxides and halides in our tests, it told rightly whether a magnet has a net moment or is an antiferromagnet in 82 of 96, made strong magnets' net moments 14% too large on average, and gave moments to 13 of 22 that have no magnetic order. Its competing phases and elements may have used any of our builds. Put on one zero, their energies agreed within 0.13 meV per atom in nine of ten, but about one magnetic run in fifty ended in another state."}, "notes": ["The moments are spins alone, and a site's is that within a sphere whose radius is about 0.4 of its atom's shortest bond.", "A label such as Pd2 counts that element's sites, in the structure's order.", "The values with spin–orbit coupling rest on a further run, with no atom moved and the spins started along c. All the others leave it out.", "Plain r²SCAN's moments in the antiferromagnetic metals that we tested were about right where the measured ones are large, but 1 to 2 μB too high where those are about 2 μB or less. Plain r²SCAN also gives moments, small or large, to many metals that have no magnetic order."], "caution": "Some of these results are doubtful; see the notes after them.", "values": {"magnetic_order": "antiferromagnetic", "kind_of_order_is_decided_in_this_method": true, "net_moment_μB_per_formula_unit": 0.0, "site_moments_μB": {"Pd2": [0.03, -0.03], "V": [2.01, -2.01], "Te1": [0.05, -0.05], "Te3": [0.04, -0.04]}, "with_spin_orbit": {"sizes_of_spin_moments_μB": {"V": 2.02}}, "without_it_on_the_same_k_points": {"sizes_of_spin_moments_μB": {"V": 2.01}}, "list_of_orders": [{"order": "the ground state's order (spins opposed in all of the V–V pairs at 6.74 Å and none at 8.02 Å)", "energy_meV_per_magnetic_atom": -24}, {"order": "spins opposed in all of the V–V pairs at 6.74 Å and all at 8.02 Å", "energy_meV_per_magnetic_atom": -21}, {"order": "spins opposed in half of the V–V pairs at 6.74 Å and half at 8.02 Å", "energy_meV_per_magnetic_atom": -13.1}, {"order": "parallel spins", "energy_meV_per_magnetic_atom": 0}]}, "structure": {"cell": {"a": 10.808, "b": 8.044, "c": 8.786, "beta": 128.01}, "sites": [["Pd", "2a", 0, 0, 0], ["Pd", "4f", 0.25, 0.25, 0.5], ["V", "2b", 0, 0.5, 0], ["Te", "4i", 0.2045, 0, 0.6639], ["Te", "4i", 0.2942, 0, 0.3341], ["Te", "8j", 0.053, 0.2501, 0.8366]], "relaxed_in": "r²SCAN+rVV10", "starting_structure": "a calculated one from the Alexandria database"}, "ground_state": {"method": "r²SCAN+rVV10", "program": "dft", "energy_above_hull_meV_per_atom": 51}, "notes_on_the_results": {"notes": ["By their coarse meshes of k-points, the list's energies can be several meV off.", "Spins are opposed in all of the V–V pairs at 6.74 Å and in none at 8.01 Å. With its spins parallel, the net moment is 2.14 μB per formula unit, which counts the spin outside the spheres too.", "This is the lowest state found from six collinear starts. The list's distances and energies, per V, are from rougher runs with fewer k-points, on the structure relaxed from parallel spins. With the two compared states relaxed and with the full k-points, this state lies 26 meV per V below parallel spins. The list leaves out further states, from +2.7 up."]}}